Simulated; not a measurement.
{"series": "Adatoms on Ir(111) under 3% of biaxial compression", "what_changes": "the adatom", "about": "These values are gathered from the members' own records, and the series may have further members that aren't given here. A pair of members is compared in the methods that have both. The methods disagree on it if two put it in opposite orders, each by more than any stated margin, and it's otherwise too close to tell if one is within that margin. Signs are counted likewise. A percentage is null where the mean size is within the margin. Agreement between methods doesn't show that they're right.", "quantities": [{"quantity": "barrier for hopping, in the easiest direction, in eV", "methods_and_checks": ["Plane-wave PAW in the DFT code. Sites and paths were searched on a learned potential that was corrected to each member's first method, and were converged in every semilocal one, while any hybrid's values are single points. A barrier for hopping is the highest saddle on the lowest route that was found from the adatom's lowest site to a copy of it, less that site's energy. On flat faces, mostly of metals, r²SCAN+rVV10's barriers have a median error of 26% against 87 measurements, which misses our mark of 20%. No strained, capped, alloyed or partly covered metal was among them."], "members": [{"member": "Al", "r²SCAN+rVV10": 0.185, "PBEsol": 0.17, "RPBE": 0.153}, {"member": "Ti", "r²SCAN+rVV10": 0.35, "PBEsol": 0.34, "RPBE": 0.326}, {"member": "Mn", "r²SCAN+rVV10": 0.149, "PBEsol": 0.17, "RPBE": 0.145}, {"member": "Co", "r²SCAN+rVV10": 0.167, "PBEsol": 0.196, "RPBE": 0.162}, {"member": "Ni", "r²SCAN+rVV10": 0.239, "PBEsol": 0.213, "RPBE": 0.194}, {"member": "Cu", "r²SCAN+rVV10": 0.151, "PBEsol": 0.149, "RPBE": 0.124}, {"member": "Mo", "r²SCAN+rVV10": 0.465, "PBEsol": 0.466, "RPBE": 0.457}, {"member": "Ru", "r²SCAN+rVV10": 0.174, "PBEsol": 0.212, "RPBE": 0.186}, {"member": "Ag", "r²SCAN+rVV10": 0.095, "PBEsol": 0.1, "RPBE": 0.073}, {"member": "Ta", "r²SCAN+rVV10": 0.485, "PBEsol": 0.492, "RPBE": 0.477}, {"member": "W", "r²SCAN+rVV10": 0.574, "PBEsol": 0.582, "RPBE": 0.57}, {"member": "Ir", "r²SCAN+rVV10": 0.313, "PBEsol": 0.342, "RPBE": 0.329}, {"member": "Pt", "r²SCAN+rVV10": 0.286, "PBEsol": 0.271, "RPBE": 0.247}, {"member": "Au", "r²SCAN+rVV10": 0.15, "PBEsol": 0.153, "RPBE": 0.117}], "agreement": {"margin": 0.02, "all methods": {"on_each_member's_sign": {"agree": 14, "disagree": 0}, "on_each_pair's_order": {"agree": 76, "disagree": 0, "too_close_to_tell": 15}}, "PBEsol against r²SCAN+rVV10": {"on_each_member's_sign": {"agree": 14, "disagree": 0}, "on_each_pair's_order": {"agree": 76, "disagree": 0, "too_close_to_tell": 15}, "mean_difference": 0.00521, "mean_absolute_difference_as_percent_of_the_mean_size": 5.5, "mean_absolute_difference_in_changes_between_members_as_percent_of_their_mean_size": 13.1}, "RPBE against r²SCAN+rVV10": {"on_each_member's_sign": {"agree": 14, "disagree": 0}, "on_each_pair's_order": {"agree": 78, "disagree": 0, "too_close_to_tell": 13}, "mean_difference": -0.0159, "mean_absolute_difference_as_percent_of_the_mean_size": 7.4, "mean_absolute_difference_in_changes_between_members_as_percent_of_their_mean_size": 13.0}}}, {"quantity": "adsorption energy, in eV", "methods_and_checks": ["Plane-wave PAW in the DFT code. Sites and paths were searched on a learned potential that was corrected to each member's first method, and were converged in every semilocal one, while any hybrid's values are single points. An adsorption energy is from the clean slab and the free atom, and is negative where the atom binds. Against 26 measured adsorption energies of metal atoms, nearly all on metals, r²SCAN+rVV10's median error is 26% (0.53 eV; always guessing the measured median gives 15%), and it binds too strongly in 21. That misses our mark of 10%."], "members": [{"member": "Al", "r²SCAN+rVV10": -4.468, "PBEsol": -4.404, "RPBE": -3.697}, {"member": "Ti", "r²SCAN+rVV10": -6.141, "PBEsol": -6.881, "RPBE": -5.849}, {"member": "Mn", "r²SCAN+rVV10": -3.806, "PBEsol": -4.029, "RPBE": -3.165}, {"member": "Co", "r²SCAN+rVV10": -3.941, "PBEsol": -4.413, "RPBE": -3.278}, {"member": "Ni", "r²SCAN+rVV10": -3.985, "PBEsol": -4.542, "RPBE": -3.471}, {"member": "Cu", "r²SCAN+rVV10": -3.574, "PBEsol": -3.484, "RPBE": -2.679}, {"member": "Mo", "r²SCAN+rVV10": -4.353, "PBEsol": -5.361, "RPBE": -4.185}, {"member": "Ru", "r²SCAN+rVV10": -4.71, "PBEsol": -5.35, "RPBE": -4.074}, {"member": "Ag", "r²SCAN+rVV10": -2.886, "PBEsol": -2.762, "RPBE": -1.979}, {"member": "Ta", "r²SCAN+rVV10": -7.877, "PBEsol": -8.342, "RPBE": -7.062}, {"member": "W", "r²SCAN+rVV10": -6.119, "PBEsol": -6.873, "RPBE": -5.678}, {"member": "Ir", "r²SCAN+rVV10": -5.181, "PBEsol": -5.884, "RPBE": -4.537}, {"member": "Pt", "r²SCAN+rVV10": -5.072, "PBEsol": -5.278, "RPBE": -4.142}, {"member": "Au", "r²SCAN+rVV10": -3.307, "PBEsol": -3.201, "RPBE": -2.297}], "agreement": {"margin": 0.02, "all methods": {"on_each_member's_sign": {"agree": 14, "disagree": 0}, "on_each_pair's_order": {"agree": 84, "disagree": 5, "too_close_to_tell": 2}}, "PBEsol against r²SCAN+rVV10": {"on_each_member's_sign": {"agree": 14, "disagree": 0}, "on_each_pair's_order": {"agree": 84, "disagree": 4, "too_close_to_tell": 3}, "mean_difference": -0.385, "mean_absolute_difference_as_percent_of_the_mean_size": 9.4, "mean_absolute_difference_in_changes_between_members_as_percent_of_their_mean_size": 29.4}, "RPBE against r²SCAN+rVV10": {"on_each_member's_sign": {"agree": 14, "disagree": 0}, "on_each_pair's_order": {"agree": 88, "disagree": 3}, "mean_difference": 0.666, "mean_absolute_difference_as_percent_of_the_mean_size": 14.3, "mean_absolute_difference_in_changes_between_members_as_percent_of_their_mean_size": 19.1}}}]}